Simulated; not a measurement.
{"formula": "MnCr2GeSe6", "space_group": "R3", "property": "electronic permittivity and Born charges", "method": {"name": "HSE06 perturbation theory, with the ions held, on the structure from r²SCAN, in its magnetic order", "program": "dft", "known_error": "In our tests of HSE06 on 15 magnetic insulators, beside four in which it gave no value or didn't finish, the electronic permittivity was typically 6% from the measured one, and no crystal's mean error was much over 10%, except in two compounds of Eu, whose values were 20 and 51% too high."}, "notes": ["The indices and the reflectance, at normal incidence, hold well below the gap and above the vibrations, and the polarisability is by Clausius and Mossotti's relation. A single permittivity is a mean over directions, and the single index and the reflectance follow from the mean electronic permittivity. The principal indices are listed lowest first, and the birefringence is their spread.", "Tensors have x along a and y in the plane of a and b, and a Born tensor is that of the atom at its site's listed position, with a row for each direction of the field. An element's sites are numbered in the structure's order.", "The structure's stability wasn't tested in HSE06.", "The remaining notes are on the crystal's structure and ground state.", "r²SCAN can choose the wrong magnetic order, or give one to a crystal that really has none."], "caution": "Some of these results are doubtful; see the notes after them.", "values": {"electronic_permittivity": 14.9, "refractive_index": 3.86, "principal_refractive_indices": [3.851, 3.851, 3.867], "birefringence": 0.016, "reflectance_below_the_gap": 0.346, "electronic_polarisability_Å3_per_formula_unit": 41.1, "electronic_permittivity_tensor": [[14.8, 0, 0], [0, 14.8, 0], [0, 0, 15.0]], "born_charges_e": [{"site": "Mn", "mean": 2.71, "tensor": [[2.74, 0.14, 0], [-0.14, 2.74, 0], [0, 0, 2.63]]}, {"site": "Cr1", "mean": 2.3, "tensor": [[2.23, -0.2, 0], [0.2, 2.23, 0], [0, 0, 2.46]]}, {"site": "Cr2", "mean": 2.34, "tensor": [[2.0, 0.03, 0], [-0.03, 2.0, 0], [0, 0, 3.01]]}, {"site": "Ge", "mean": 4.61, "tensor": [[4.47, -0.33, 0], [0.33, 4.47, 0], [0, 0, 4.89]]}, {"site": "Se1", "mean": -1.85, "tensor": [[-1.86, 0.18, -0.26], [0.56, -1.47, 0.33], [-0.06, 1.0, -2.22]]}, {"site": "Se2", "mean": -2.13, "tensor": [[-1.71, 0.31, 0.27], [-0.31, -2.58, -0.97], [0.56, -1.25, -2.11]]}]}, "structure": {"cell": {"a": 6.452, "c": 17.436}, "sites": [["Mn", "3a", 0, 0, 0], ["Cr", "3a", 0, 0, 0.1937], ["Cr", "3a", 0, 0, 0.6927], ["Ge", "3a", 0, 0, 0.5009], ["Se", "9b", 0.032, 0.6782, 0.2659], ["Se", "9b", 0.0277, 0.3552, 0.7666]], "relaxed_in": "r²SCAN", "starting_structure": "a calculated one from the Alexandria database"}, "ground_state": {"method": "r²SCAN", "program": "dft", "energy_above_hull_meV_per_atom": 125, "magnetic_order": "antiferromagnetic", "kind_of_order_is_decided_in_this_method": false}, "notes_on_the_results": {"notes": ["Where the gap without exact exchange is narrow or closed, as it is here, HSE06's electronic permittivity can be far off.", "The remaining notes are on the crystal's structure and ground state.", "Against the structure on which the magnetic orders were first compared, the lowest one's relaxation shifts atoms by up to 0.07 Å.", "Calculated moments can open a gap as narrow as this crystal's in one that is really a metal, as r²SCAN's do in TaSe₂, though a real gap may also be wider."]}, "run_times": {"this_property": ["HSE06 single point (20 atoms, 25 k-points, spin-polarised): 89 s on 16 vCPUs (Intel Xeon).", "HSE06 DFPT permittivity and Born charges with their ground state (20 atoms, 25 k-points, further k-points of its own for the field's response, spin-polarised): 33 min on 32 vCPUs (Intel Xeon).", "Together these used 18 vCPU-hours."]}}